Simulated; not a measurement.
{"kind": "the pinning of a ferroelectric domain wall by a point defect", "material": "AlN", "phase": "wurtzite (P6₃mc), whose non-polar parent has flat hexagonal layers. That phase is assumed, and needn't be the stable one, nor switch in practice", "condition": "on its own relaxed lattice", "wall": "180° wall on (11-20), the armchair inversion boundary", "defect": "Sc in place of Al paired with Sc in place of Al, neutral", "site": "at (0.333, 0.667, 0) and (−0.667, −0.333, 0) of the non-polar parent's cell", "method": "Plane-wave PAW DFT at 0 K, with no applied field and no zero-point energy, in our DFT code, whose builds are named with the runs below. The main method is r²SCAN+rVV10, on whose forces the structures were relaxed. The periodic cell has 240 sites and two walls, and is 23 Å long. Its vectors are held at the clean cell's, midway through a step. The defect repeats every 9.9 Å along the wall, one to 107 Å², and every energy is for that area. One wall was put at 6 places, 1.6 Å apart. At each, the defect began on its own site, wherever the switching had carried that, and its diffusion wasn't searched. Deep in a domain the defect lies 7.0 Å or more from either wall. Each time DFT relaxed it, the learned potential PET-MAD then relaxed 11 shaken copies, and DFT tried the lowest other forms that it found, and those from the wall's other places, if any. A wall's stated distance leaves out any slide or lean of under a fifth of a step. At its lowest place, the host's moves and any empty site count from a clean cell whose wall lies only about there, which can shift them by 0.1 Å or more. A climbing elastic band joins each place to the next. It began on the clean wall's path, and on another too where PET-MAD found a lower one from other orders of the moving rows. The wall was held flat, so that all the rows of atoms in one plane reverse together, and PET-MAD proposed the band's steps. A wall that moves row by row meets lower barriers. The values in r²SCAN, PBEsol, LDA and HSE06 are single points on the main method's structures, stretched to each one's own lattice, which tend to agree better than separate relaxations would. Our DFT code's energies are on a shifted 2×2×1 k-mesh, at a cutoff of 540 eV (510 in HSE06). Its search for lower electronic states was on for each of those points, which were closed shells, without spin.", "numerical_checks": "For 55 cases in AlN, GaN and ZnO, a cell of 1.5 or 2 times the area, with longer columns, changed 54 bindings by 0.012 eV on average (7% of their mean size, and 0.15 eV at most, though some under 0.04 eV rose by half or more), and one by 0.22 eV, or 46% (GaN's N vacancy with a charge of +3, which took another form in the wider cell). But the barrier through the defect, less the clean wall's, fell in 46 of the 47 that have one, on average by about 100% of its mean size, and in nine enough to change its sign. For three defects in PbTiO₃, at 2.25 times the area, those two changes were 27% and 87%. For six at HfO₂'s Pbca wall, at twice the area, they were 7% and 104%, and for a charged vacancy the second changed sign. At another of HfO₂'s (010) walls three bindings fell by 8 to 38%, most for a charged vacancy that had held the wall partway through a step. So barriers, and such bindings, hold only for the cell that is named. Other walls of fluorites, and the niobates, hadn't been compared so. In 16 cases VASP's bindings on the same structures differed by 4% on average. Three times as many shaken copies changed none of 15 defects in AlN, HfO₂ and PbTiO₃ by over 1 meV, but shakes can miss a lower form altogether. Only fluorites can have had such starts, and the method says if they did. ", "series": ["The 180° wall on (11-20), the armchair inversion boundary, in AlN, on its own relaxed lattice, with a defect at (0.333, 0.667, 0) and (−0.667, −0.333, 0) of the non-polar parent's cell, in a supercell of 240 sites, changing the defect"], "lab_check": "No measured barrier or binding energy was found, nor any directly measured wall energy, so those are unchecked. The main method met five of six marks on walls' structure and gap, which were set beforehand. At GaN's (10-10) wall one domain's Ga layers lie 7.5 pm along c from the other's N layers, against a measured 8 ± 1 (7% less), and the wall expands by 4.7 pm, against 0 ± 4, which is the miss (1.7% of the planes' spacing; Labat et al., doi:10.1021/acsnano.5b03857). That plane is lower than (11-20), as is seen. The gap there is unchanged within 0.4%, where luminescence suggests a fall of 0.55% (arXiv:1607.04036). That met its mark only barely, so small changes of a gap shouldn't be trusted. In GaN with 31% Sc, the steps between facing columns are 2% larger for the metals, and 15% smaller for N, than those imaged in a film that its authors modelled at that share (arXiv:2312.08645).", "frame": "The wall lies in the xy plane, with the domain A above it and B below, and a step moves it upwards, so that B grows. From the non-polar parent, A's cations are shifted against its anions towards +x, and B's towards −x, and at a 90° wall both towards +z as well. A row is a line of atoms along x.", "meanings": "The binding energy is how far the lowest of the wall's places lies below the defect deep in the domain that it prefers. It's about zero or negative for a defect that repels the wall. The highest climb is the largest rise from any place to a later one as the wall passes, where steps beyond those calculated are taken to have the clean barrier.", "binding_energy_eV": {"r²SCAN+rVV10": 0.03, "r²SCAN": 0.023, "PBEsol": 0.052, "LDA": 0.056, "HSE06": 0.036}, "energy_deep_in_B_less_that_deep_in_A_eV": {"r²SCAN+rVV10": 0.0, "r²SCAN": 0.0, "PBEsol": 0.0, "LDA": 0.0, "HSE06": 0.0}, "clean_wall's_barrier_eV": {"r²SCAN+rVV10": 2.042, "r²SCAN": 2.048, "PBEsol": 1.873, "LDA": 1.946, "HSE06": 2.017}, "highest_climb_to_pass_the_defect_upwards_and_downwards_eV": {"r²SCAN+rVV10": [2.176, 2.176], "r²SCAN": [2.179, 2.179], "PBEsol": [1.978, 1.978], "LDA": [2.056, 2.055], "HSE06": [2.138, 2.137]}, "agreement": "The methods agree on the sign of the defect's binding energy to the wall, and span 59% of the largest value. The methods agree on the sign of the highest climb to pass the defect, in the harder direction, less the clean wall's barrier, and span 22% of the largest value.", "as_the_wall_passes": {"states": ["defect deep in A", "wall 3.9 Å below the pair's middle", "top of band 1", "wall 2.3 Å below the pair's middle", "top of band 2", "wall 0.8 Å below the pair's middle", "top of band 3", "wall 0.8 Å above the pair's middle", "top of band 4", "wall 2.3 Å above the pair's middle", "top of band 5", "wall 3.9 Å above the pair's middle", "defect deep in B"], "energies_eV": {"r²SCAN+rVV10": [0.0, 0.025, 2.077, -0.03, 1.884, 0.031, 2.146, 0.031, 1.885, -0.03, 2.078, 0.025, 0.0], "r²SCAN": [0.0, 0.024, 2.086, -0.023, 1.903, 0.037, 2.156, 0.037, 1.904, -0.023, 2.086, 0.024, 0.0], "PBEsol": [0.0, 0.019, 1.887, -0.052, 1.699, 0.0, 1.926, 0.0, 1.699, -0.051, 1.888, 0.019, 0.0], "LDA": [0.0, 0.021, 1.958, -0.056, 1.759, -0.001, 2.0, -0.001, 1.758, -0.055, 1.959, 0.02, 0.0], "HSE06": [0.0, 0.021, 2.047, -0.036, 1.857, 0.021, 2.102, 0.021, 1.858, -0.036, 2.048, 0.021, 0.0]}}, "in_r²SCAN+rVV10": {"clean_wall_energy_mJ_per_m2": 299, "single_domain": {"lattice_Å": {"a": 3.104, "c": 4.973}, "change_of_polarisation_as_the_wall_passes_by_Berry_phases_µC_per_cm2": 269.7}, "deep_in_A": {"Sc in place of Al": {"distances_to_the_nearest_counter_ions_Å": [2.01, 2.03, 2.05, 2.08, 2.98], "Bader_charge": 1.88}, "the second Sc in place of Al": {"distances_to_the_nearest_counter_ions_Å": [2.01, 2.03, 2.05, 2.08, 2.98], "Bader_charge": 1.88}, "from_the_first_part_to_the_second_Å": [0.0, 0.0, -3.21], "furthest_move_of_a_host_atom": "N, by 0.20 Å"}, "deep_in_B": {"Sc in place of Al": {"distances_to_the_nearest_counter_ions_Å": [2.01, 2.03, 2.05, 2.08, 2.98], "Bader_charge": 1.88}, "the second Sc in place of Al": {"distances_to_the_nearest_counter_ions_Å": [2.01, 2.03, 2.05, 2.08, 2.98], "Bader_charge": 1.88}, "from_the_first_part_to_the_second_Å": [0.0, 0.0, -3.21], "furthest_move_of_a_host_atom": "N, by 0.20 Å"}, "at_the_lowest_of_the_wall's_places": {"Sc in place of Al": {"distances_to_the_nearest_counter_ions_Å": [2.01, 2.03, 2.05, 2.08, 3.0], "Bader_charge": 1.87}, "the second Sc in place of Al": {"distances_to_the_nearest_counter_ions_Å": [2.01, 2.02, 2.02, 2.12, 2.83], "Bader_charge": 1.88}, "from_the_first_part_to_the_second_Å": [-0.11, 0.01, -3.2], "furthest_move_of_a_host_atom": "N, by 0.21 Å"}}, "from_the_last_filled_level_to_the_first_empty_one_on_the_k-mesh_deep_in_A_deep_in_B_and_at_the_lowest_place_eV": {"r²SCAN+rVV10": [4.88, 4.88, 4.82], "HSE06": [5.78, 5.78, 5.75], "with_the_walls_and_no_defect": {"r²SCAN+rVV10": 5.43, "HSE06": 6.19}}, "structure_in_r²SCAN+rVV10": {"about": "The atoms within 3.9 Å of the first-named part of the defect at the lowest of the wall's places, in Å from it.", "atoms": ["Sc 0.000 0.000 0.000", "N -0.640 -1.058 -1.581", "N -0.595 -0.981 1.673", "N -0.590 1.959 -0.055", "N 2.074 -0.008 -0.059", "N -2.995 0.011 -0.030", "Al -2.467 -0.916 1.550", "Al -2.466 1.839 -0.048", "Al -2.489 -0.935 -1.591", "Al 2.569 -0.907 1.514", "Al 0.049 -0.013 3.118", "Al 0.046 2.726 1.521", "Al 0.045 -2.723 1.546", "Al 2.566 1.803 -0.052", "Al 2.581 -0.909 -1.633", "Al 0.058 -2.755 -1.607", "Sc -0.113 0.011 -3.199", "Al 0.056 2.777 -1.605", "N -0.536 1.786 3.059", "N 1.950 -0.006 3.059", "N -0.534 -3.598 -0.024", "N 1.948 2.686 1.501", "N 1.948 -2.691 1.508", "N 1.954 2.692 -1.608", "N 1.954 -2.694 -1.610", "N -0.577 1.971 -3.135", "N 2.010 -0.015 -3.176"]}, "run_times": ["r²SCAN+rVV10 relaxation of the unit cell in our DFT code, with starts or steps proposed by the learned potential PET-MAD, and its Berry phases (4 atoms): 26 s on 8 vCPUs (AMD EPYC).", "r²SCAN+rVV10 relaxations and elastic bands of a clean wall in our DFT code, with starts or steps proposed by the learned potential PET-MAD (60 atoms): 322 s on 8 vCPUs (AMD EPYC).", "r²SCAN+rVV10 single points in our DFT code, with a search for lower electronic states (60 atoms): 61 s on 8 vCPUs (AMD EPYC).", "r²SCAN+rVV10 relaxations and elastic bands of the clean wall in the defect's cell, in our DFT code, with starts or steps proposed by the learned potential PET-MAD (240 atoms): 3,493 s on 16 vCPUs (AMD EPYC).", "r²SCAN+rVV10 relaxations of the defect with the wall at one place, in our DFT code, with starts or steps proposed by the learned potential PET-MAD, 8 runs (240 atoms): 167 to 220 s each on 16 vCPUs (AMD EPYC).", "r²SCAN+rVV10 relaxations in our DFT code, where the defect's forms at the wall's places differed, from each other's (240 atoms): 81 s on 16 vCPUs (AMD EPYC).", "r²SCAN+rVV10 elastic bands of one step of the wall, in our DFT code, with starts or steps proposed by the learned potential PET-MAD, 5 runs (240 atoms): 757 to 1,703 s each on 16 vCPUs (AMD EPYC).", "r²SCAN+rVV10 single points in our DFT code, with a search for lower electronic states, 2 runs (240 atoms): 378 to 1,233 s each on 16 vCPUs (AMD EPYC).", "r²SCAN relaxation of the unit cell in our DFT code, with starts or steps proposed by the learned potential PET-MAD, and its Berry phases (4 atoms): 22 s on 8 vCPUs (AMD EPYC).", "r²SCAN single points in our DFT code, with a search for lower electronic states, 2 runs (240 atoms): 807 to 1,509 s each on 16 vCPUs (AMD EPYC, Intel Xeon).", "PBEsol relaxation of the unit cell in our DFT code, with starts or steps proposed by the learned potential PET-MAD, and its Berry phases (4 atoms): 20 s on 8 vCPUs (AMD EPYC).", "PBEsol single points in our DFT code, with a search for lower electronic states, 2 runs (240 atoms): 165 to 349 s each on 16 vCPUs (AMD EPYC).", "LDA relaxation of the unit cell in our DFT code, with starts or steps proposed by the learned potential PET-MAD, and its Berry phases (4 atoms): 17 s on 8 vCPUs (AMD EPYC).", "LDA single points in our DFT code, with a search for lower electronic states, 2 runs (240 atoms): 189 to 415 s each on 16 vCPUs (AMD EPYC).", "HSE06 relaxation of the unit cell in our DFT code, with starts or steps proposed by the learned potential PET-MAD (4 atoms): 19 s on 8 vCPUs (AMD EPYC).", "HSE06 single points in our DFT code, with a search for lower electronic states, 2 runs (240 atoms): 85 to 173 s each on one H200."]}